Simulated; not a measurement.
{"formula": "BaSrYNbO6", "space_group": "F-43m", "property": "relaxed structure and formation energy", "method": {"name": "r²SCAN", "program": "dft", "known_error": "On oxides and halides in our tests, it missed measured formation enthalpies by 0.07 eV per atom and volumes by 1% on average. Its competing phases and elements may have used any of our builds. Put on one zero, their energies agreed within 0.13 meV per atom in nine of ten, but about one magnetic run in fifty ended in another state."}, "notes": ["A learned potential took the relaxation's first steps, and DFT finished it. No distortion of lower symmetry was looked for, except any that an order of spins or orbitals brings, so the crystal may be unstable against one.", "The hull is built from a list of measured and predicted phases of these elements, in the same method. Most of those were relaxed by a learned potential and then loosely by DFT, which in a few left the potential's cell as it was.", "In our tests the cohesive energies of 22 transition metals missed by 0.4 eV per atom on average, and a compound carries its elements' errors in proportion.", "The relaxed crystal is itself among the listed phases, one from the Materials Project.", "In a wide-gap oxide of Ti, V, Nb, Ta, Mo or W, the gap in r²SCAN is typically 0 to 15% below the measured edge of absorption, by our tests."], "values": {"formation_energy_eV_per_atom": -3.354, "energy_above_hull_meV_per_atom": 38, "cohesive_energy_eV_per_atom": 6.5, "band_gap_eV": 3.54, "gap_is_direct": true, "least_direct_gap_eV": 3.54, "density_g_per_cm3": 5.63, "volume_Å3_per_atom": 14.84, "magnetic_order": "none", "dimensions_of_bonding": 3, "is_polar": false, "nearest_neighbours_Å": {"Nb–O": 1.99, "Y–O": 2.22, "Ba–O": 2.97, "Sr–O": 2.97}, "neighbours": {"Ba": "12 O at 2.97 Å [BaO₁₂ cuboctahedron]", "Sr": "12 O at 2.97 Å [SrO₁₂ cuboctahedron]", "Y": "6 O at 2.22 Å [YO₆ octahedron]", "Nb": "6 O at 1.99 Å [NbO₆ octahedron]", "O": "1 Nb at 1.99 Å, 1 Y at 2.22 Å, 2 Sr at 2.97 Å and 2 Ba at 2.97 Å"}, "shortest_distances_of_other_pairs_Å": {"Ba–Y": 3.64, "Ba–Nb": 3.64, "Sr–Y": 3.64, "Sr–Nb": 3.64}, "lowest_mixture_of_other_formulas": [{"formula": "Ba2YNbO6", "space_group": "Fm-3m", "share_of_atoms": 0.5, "formation_energy_eV_per_atom": -3.395, "structure_is_from": "the Materials Project"}, {"formula": "Sr2YNbO6", "space_group": "P2_1/c", "share_of_atoms": 0.5, "formation_energy_eV_per_atom": -3.388, "structure_is_from": "the Materials Project"}], "energy_above_that_mixture_meV_per_atom": 38}, "structure": {"cell": {"a": 8.404}, "sites": [["Ba", "4a", 0, 0, 0], ["Sr", "4b", 0.5, 0.5, 0.5], ["Y", "4c", 0.25, 0.25, 0.25], ["Nb", "4d", 0.75, 0.75, 0.75], ["O", "24g", 0.5136, 0.25, 0.25]], "relaxed_in": "r²SCAN", "before_relaxation": {"source": "a calculated one from the Materials Project", "space_group": "F-43m", "cell": {"a": 8.505}, "sites": [["Ba", "4a", 0, 0, 0], ["Sr", "4b", 0.5, 0.5, 0.5], ["Y", "4c", 0.25, 0.25, 0.25], ["Nb", "4d", 0.75, 0.75, 0.75], ["O", "24g", 0.5129, 0.25, 0.25]]}}, "notes_on_the_results": {"notes": ["Through its 12 O, Ba shares faces with 6 Sr, 4 Y and 4 Nb, and corners with 12 Ba. Through its 12 O, Sr shares faces with 6 Ba, 4 Y and 4 Nb, and corners with 12 Sr. Through its 6 O, Y shares faces with 4 Ba and 4 Sr, and corners with 6 Nb. Through its 6 O, Nb shares faces with 4 Ba and 4 Sr, and corners with 6 Y.", "The formation energy is relative to bcc Ba, fcc Sr (ferromagnetic in r²SCAN, unlike the real metal; the moments lower that metal by about 8 meV per Sr atom), hcp Y (ferromagnetic in r²SCAN, unlike the real metal; the moments lower that metal by about 40 meV per Y atom), bcc Nb and O₂ molecules.", "Another structure of this formula, one from the Materials Project in space group P-1, lies 25 meV per atom below the crystal. That structure has a formation energy of −3.378 eV per atom and 14.6 Å³ per atom, and is listed with 20 atoms in its primitive cell. On its own mesh of k-points, that structure's gap is 3.7 eV in r²SCAN.", "No moments survive from a start with parallel spins.", "The band gap is direct, at Γ."]}, "run_times": {"relaxation_and_ground_state": ["r²SCAN single point, 2 runs (10 atoms): 6 s (7×7×7 k-mesh) and 11 s (4×4×4 k-mesh, spin-polarised) on 4 vCPUs.", "r²SCAN relaxation (10 atoms, 4×4×4 k-mesh, 4 steps): 11 s on 4 vCPUs (Intel Xeon Platinum 8375C).", "r²SCAN single point with band energies, 2 runs (10 atoms, 4×4×4 k-mesh): 4 s (bands at 2 k-points) and 12 s (bands at 32 k-points) on 4 vCPUs.", "Together these used 2.9 vCPU-minutes."]}}